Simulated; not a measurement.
{"formula": "Ga5Al", "space_group": "Cmmm", "property": "orbital make-up of the electronic states", "method": {"name": "r²SCAN, with Löwdin's projections of the states", "program": "our DFT code", "known_error": "In our tests on 61 crystals, our DFT code and VASP agreed within 0.05 eV on a centre and 1 point on a share nine times in ten, but another choice of orbitals often changes a share by 10 to 60% of itself, and typically moves a centre by 0.1 eV, or by 0.3 for an early metal's d and 0.7 for a metal's p."}, "notes": ["Our DFT code projects the states on free atoms' orbitals, made orthogonal by Löwdin's method, and our own script averages over energy, so counts and shares are approximate.", "A shell's centre is the mean energy of the middle 80% of its filled states, over all its element's atoms, and its marks are the means around their 10% and 90% points. Its count includes its share of the bonds, so a formally empty shell has one too.", "Energies are from the Fermi level, and states are counted down to −17 eV. A shell may have gaps between its marks, so its centre is a mean and needn't be a level. Weight in a distant band can pull a mark far out, and the centre too.", "Densities of states are of both spins, and are converged to about 5%, except beside narrow peaks and in dips. Those at the Fermi level are averaged over about 0.1 eV, so beside a steep edge they take in its tail.", "The rest of the states lies in shells that aren't named, such as most elements' outer s, or in no orbital, as between the atoms."], "caution": "The crystal's structure or ground state is in some doubt; see the notes after the results.", "values": {"filled_shells": {"Ga 4s": {"electrons_per_atom": 1.2, "centre_eV": -5.3, "lower_mark_eV": -10.2, "upper_mark_eV": -1.0}, "Ga 4p": {"electrons_per_atom": 1.8, "centre_eV": -4.5, "lower_mark_eV": -9.5, "upper_mark_eV": -0.8}, "Al 3p": {"electrons_per_atom": 1.8, "centre_eV": -4.75, "lower_mark_eV": -9.8, "upper_mark_eV": -0.8}}, "states_at_the_fermi_level_per_eV_per_atom": 0.33, "mean_states_per_eV_per_atom_in_ranges_from_the_fermi_level": {"−1.5 to 0 eV": 0.36, "−0.3 to 0 eV": 0.35, "0 to 0.3 eV": 0.34, "0 to 1.5 eV": 0.38}, "shares_at_the_fermi_level_percent": {"Ga 4p": 53, "Ga 4s": 28, "Al 3p": 10, "the rest": 9}, "states_at_the_fermi_level_per_eV_per_atom_of_its_element": {"Ga 4s": 0.11, "Ga 4p": 0.21, "Al 3p": 0.2}}, "structure": {"cell": {"a": 4.449, "b": 11.97, "c": 3.916}, "sites": [["Ga", "2a", 0, 0, 0], ["Ga", "4i", 0, 0.3329, 0], ["Ga", "4j", 0, 0.1642, 0.5], ["Al", "2c", 0.5, 0, 0.5]], "relaxed_in": "r²SCAN", "starting_structure": "a calculated one from the Alexandria database"}, "ground_state": {"method": "r²SCAN", "program": "our DFT code", "energy_above_hull_meV_per_atom": 131, "magnetic_order": "none"}, "notes_on_the_results": {"notes": ["Within 1.5 eV of the Fermi level the density of states, per eV and atom and averaged over about 0.1 eV, is highest (0.40) at +1.00 eV. Within 1.5 eV of the Fermi level it is lowest (0.33) at the lower end of that range.", "The remaining notes are on the crystal's structure and ground state.", "Another structure of this formula, one from Alexandria in space group I4/mcm, lies 21 meV per atom below the crystal."]}, "run_times": {"this_property": ["Our DFT code, r²SCAN single point with density of states (6 atoms, 9×9×9 k-mesh, 4,352-point k-mesh for the density of states): 25 s on 16 vCPUs (Intel Xeon)."]}}